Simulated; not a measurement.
{"formula": "Co2MnSi", "space_group": "Fm-3m", "property": "dilute substitutional solute", "of": {"solute": "Zn"}, "method": {"name": "r²SCAN supercell, relaxed in a fixed cell and corrected for its strain", "program": "dft", "known_error": "In pure non-magnetic metals, plain r²SCAN missed 22 measured heats of solution by 0.13 eV on average and up to 0.5, 32 changes of volume by 0.6 Å³ and up to 3.8, with transition metals' the worst, and 18 bindings with a vacancy by 0.07 eV and up to 0.2, and all three heats at saturation were 0.3 to 0.7 eV too high; no compound was checked; no magnet was checked in this functional."}, "notes": ["One atom of Zn took the place of one of Mn or Si or Co in a ferromagnetic supercell of 64 atoms that repeats every 9.7 Å, and the atoms were relaxed in the fixed cell. Each of three unlike sites was calculated.", "No site between the atoms was calculated. Each relaxation kept its starting symmetry, so a lower form with less would have been missed. Zero-point motion and the entropy of vibrations are left out.", "The remaining notes are on the crystal's structure and ground state.", "r²SCAN can give a metal moments that are too large, or that the real one lacks, and can choose the wrong order."], "values": {"replaces": "Mn", "heat_of_solution_from_its_element_eV": 0.3, "chemical_potential_of_the_replaced_atom_for_that_heat_from_its_element_eV": -1.0, "replaces_at_saturation": "Si", "heat_of_solution_at_saturation_eV": 0.41, "change_of_volume_Å3_per_solute_atom": -0.7}, "structure": {"cell": {"a": 5.584}, "sites": [["Co", "8c", 0.25, 0.25, 0.25], ["Mn", "4a", 0, 0, 0], ["Si", "4b", 0.5, 0.5, 0.5]], "relaxed_in": "r²SCAN", "starting_structure": "a calculated one from the Materials Project"}, "ground_state": {"method": "r²SCAN", "program": "dft", "energy_above_hull_meV_per_atom": 0, "magnetic_order": "ferromagnetic"}, "notes_on_the_results": {"notes": ["Its heat of solution on Mn is 0.30 eV, counted from hcp Zn (space group P6_3/mmc). That is for the growth of the host that favours the solute most, with a chemical potential, counted from the element at 0 K, of −1.00 eV for Mn, in equilibrium with elemental Co and solid CoSi from the Materials Project. It would be 0.34 eV on Si and 1.19 eV on Co, in the growth that favours each. So those differences aren't site preferences. In a growth in which the host is poorest in Mn, the Zn prefers the site of Mn to that of Si by 0.59 eV. In a growth in which the host is poorest in Si, the Zn prefers the site of Si to that of Mn by 0.51 eV. In a growth in which the host is poorest in Co, the Zn prefers the site of Mn to that of Co by 0.31 eV. At saturation the heat on Si is 0.41 eV, with chemical potentials, counted from the elements at 0 K, of −0.07 eV for Zn and −1.51 eV for Si, in equilibrium with solid Co₂Zn₃ from our own calculations, solid MnCo₂ from our own calculations and solid MnCoZn₂ from Alexandria. That heat depends on how stable solid Co₂Zn₃, solid MnCo₂ and solid MnCoZn₂ really are, for which only a predicted structure was used. The higher that is, the less dissolves.", "Relaxing moves the nearest atoms: 8 Co by 0.02 Å outwards on average; 6 Si by under 0.01 Å on average. By the cell's stress and the host's bulk modulus, each atom of Zn would shrink the crystal by 0.7 Å³, or 7% of a mean atom's volume. The Zn has next to no moment. It changes the crystal's net moment by −4.95 μB."]}, "run_times": {"this_property": ["Choice of a supercell: 2 s on 16 vCPUs (Intel Xeon).", "r²SCAN single point, 3 runs (4 atoms, 3,456 k-points, spin-polarised): 6 to 8 s each on 4 vCPUs (AMD EPYC), summing to 21 s.", "r²SCAN single point, 3 runs (64 atoms, 6×6×6 k-mesh, spin-polarised): 72 s to 2.4 min each on 16 vCPUs (AMD EPYC), summing to 4.9 min.", "r²SCAN relaxation in a fixed cell, 6 runs (64 atoms, 3×3×3 k-mesh, spin-polarised): from 26 s (2 steps) to 71 s (5 steps) on 16 vCPUs (AMD EPYC), summing to 4.4 min.", "Together these used 2.5 vCPU-hours.", "Its runs, timed or not, include those on the perfect crystal, but not any shared ones behind its elements' energies and its competing phases."]}}